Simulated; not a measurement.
{"series": "Core levels after adsorption of the compounds MMe2(OiPr) on α-cristobalite SiO₂(101) with 4.9 single silanols per nm²", "what_changes": "the central atom M", "about": "These values are gathered from the members' own records, and the series may have further members that aren't given here. A pair of members is compared in the methods that have both. The methods disagree on it if two put it in opposite orders, each by more than any stated margin, and it's otherwise too close to tell if one is within that margin. Signs are counted likewise. A percentage is null where the mean size is within the margin. Agreement between methods doesn't show that they're right.", "quantities": [{"quantity": "shift of the named atom's line from the free molecule's, in eV", "methods_and_checks": ["Plane-wave PAW DFT in VASP 6.6.1, as the difference of total energies with and without a core hole, corrected on a surface for the hole's periodic images. Each functional takes the same structure, which r²SCAN+rVV10 in our DFT code relaxed, mostly from a learned potential's proposal. Each element's binding energies are tied to one measured line, so the functionals' agreement on their size shows little, and it's their changes between members that test them. The runs have a frozen core, and on our test molecules r²SCAN's 2p shifts of Al, Si, P and S were on average 6 to 7% larger than all-electron PySCF's, by up to 0.6 eV, and some metals' were off by as large a share or more. A small shift whose initial- and final-state parts nearly cancel can be off by a larger one. A member with unlike atoms of an element gives the sort that its note names. Unless the quantity names an element, that atom can be of another element from one member to the next, as the one that binds comes first. Outside metals each face has its own zero, its vacuum level, so a change of binding energy between faces includes that of their potentials, and spectra wouldn't show it as it stands. Members can differ in their site and coverage, and their own records have the known errors."], "members": [{"member": "AlMe2(OiPr)", "note": "2p3/2 of Al in AlMe2(OiPr), bonded to O and 2 C, and to O of the surface; counted from free AlMe2(OiPr)'s Al bonded to O and 2 C; its sort is unchecked against measurements", "r²SCAN": -0.55, "HSE06": -0.59, "PBEsol": -0.59}, {"member": "GaMe2(OiPr)", "note": "2p3/2 of Ga in GaMe2(OiPr), bonded to O and 2 C, and to O of the surface; counted from free GaMe2(OiPr)'s Ga bonded to O and 2 C; its sort is unchecked against measurements", "r²SCAN": -0.25, "HSE06": -0.27, "PBEsol": -0.28}, {"member": "InMe2(OiPr)", "note": "3d5/2 of In in InMe2(OiPr), bonded to 2 C and O, and to O of the surface; counted from free InMe2(OiPr)'s In bonded to O and 2 C; its sort is unchecked against measurements", "r²SCAN": -0.11, "HSE06": -0.13, "PBEsol": -0.14}], "agreement": {"margin": 0.1, "all methods": {"on_each_member's_sign": {"agree": 3, "disagree": 0}, "on_each_pair's_order": {"agree": 3, "disagree": 0}}, "HSE06 against r²SCAN": {"on_each_member's_sign": {"agree": 3, "disagree": 0}, "on_each_pair's_order": {"agree": 3, "disagree": 0}, "mean_difference": -0.0267, "mean_absolute_difference_as_percent_of_the_mean_size": 8.8, "mean_absolute_difference_in_changes_between_members_as_percent_of_their_mean_size": 4.5}, "PBEsol against r²SCAN": {"on_each_member's_sign": {"agree": 3, "disagree": 0}, "on_each_pair's_order": {"agree": 3, "disagree": 0}, "mean_difference": -0.0333, "mean_absolute_difference_as_percent_of_the_mean_size": 11.0, "mean_absolute_difference_in_changes_between_members_as_percent_of_their_mean_size": 2.3}}}, {"quantity": "O 1s binding energy from the clean face's vacuum level, in eV", "methods_and_checks": ["Plane-wave PAW DFT in VASP 6.6.1, as the difference of total energies with and without a core hole, corrected on a surface for the hole's periodic images. Each functional takes the same structure, which r²SCAN+rVV10 in our DFT code relaxed, mostly from a learned potential's proposal. Each element's binding energies are tied to one measured line, so the functionals' agreement on their size shows little, and it's their changes between members that test them. The runs have a frozen core, and on our test molecules r²SCAN's 2p shifts of Al, Si, P and S were on average 6 to 7% larger than all-electron PySCF's, by up to 0.6 eV, and some metals' were off by as large a share or more. A small shift whose initial- and final-state parts nearly cancel can be off by a larger one. A member with unlike atoms of an element gives the sort that its note names. Unless the quantity names an element, that atom can be of another element from one member to the next, as the one that binds comes first. Outside metals each face has its own zero, its vacuum level, so a change of binding energy between faces includes that of their potentials, and spectra wouldn't show it as it stands. Members can differ in their site and coverage, and their own records have the known errors."], "members": [{"member": "AlMe2(OiPr)", "note": "1s of O in AlMe2(OiPr), bonded to C and Al; its sort is unchecked against measurements", "r²SCAN": 536.86, "HSE06": 536.81, "PBEsol": 536.98}, {"member": "GaMe2(OiPr)", "note": "1s of O in GaMe2(OiPr), bonded to C and Ga; its sort is unchecked against measurements", "r²SCAN": 536.8, "HSE06": 536.77, "PBEsol": 536.96}, {"member": "InMe2(OiPr)", "note": "1s of O in InMe2(OiPr), bonded to C and In; its sort is unchecked against measurements", "r²SCAN": 536.57, "HSE06": 536.53, "PBEsol": 536.73}], "agreement": {"margin": 0.1, "all methods": {"on_each_member's_sign": {"agree": 3, "disagree": 0}, "on_each_pair's_order": {"agree": 2, "disagree": 0, "too_close_to_tell": 1}}, "HSE06 against r²SCAN": {"on_each_member's_sign": {"agree": 3, "disagree": 0}, "on_each_pair's_order": {"agree": 2, "disagree": 0, "too_close_to_tell": 1}, "mean_difference": -0.04, "mean_absolute_difference_as_percent_of_the_mean_size": 0.0, "mean_absolute_difference_in_changes_between_members_as_percent_of_their_mean_size": 6.9}, "PBEsol against r²SCAN": {"on_each_member's_sign": {"agree": 3, "disagree": 0}, "on_each_pair's_order": {"agree": 2, "disagree": 0, "too_close_to_tell": 1}, "mean_difference": 0.147, "mean_absolute_difference_as_percent_of_the_mean_size": 0.0, "mean_absolute_difference_in_changes_between_members_as_percent_of_their_mean_size": 13.8}}}, {"quantity": "C 1s binding energy from the clean face's vacuum level, in eV", "methods_and_checks": ["Plane-wave PAW DFT in VASP 6.6.1, as the difference of total energies with and without a core hole, corrected on a surface for the hole's periodic images. Each functional takes the same structure, which r²SCAN+rVV10 in our DFT code relaxed, mostly from a learned potential's proposal. Each element's binding energies are tied to one measured line, so the functionals' agreement on their size shows little, and it's their changes between members that test them. The runs have a frozen core, and on our test molecules r²SCAN's 2p shifts of Al, Si, P and S were on average 6 to 7% larger than all-electron PySCF's, by up to 0.6 eV, and some metals' were off by as large a share or more. A small shift whose initial- and final-state parts nearly cancel can be off by a larger one. A member with unlike atoms of an element gives the sort that its note names. Unless the quantity names an element, that atom can be of another element from one member to the next, as the one that binds comes first. Outside metals each face has its own zero, its vacuum level, so a change of binding energy between faces includes that of their potentials, and spectra wouldn't show it as it stands. Members can differ in their site and coverage, and their own records have the known errors."], "members": [{"member": "AlMe2(OiPr)", "note": "1s of C in AlMe2(OiPr), bonded to 3 H and Al; its sort is unchecked against measurements", "r²SCAN": 288.58, "HSE06": 288.6, "PBEsol": 288.64}, {"member": "GaMe2(OiPr)", "note": "1s of C in GaMe2(OiPr), bonded to 3 H and Ga; its sort is unchecked against measurements", "r²SCAN": 289.27, "HSE06": 289.28, "PBEsol": 289.32}, {"member": "InMe2(OiPr)", "note": "1s of C in InMe2(OiPr), bonded to 3 H and In; its sort is unchecked against measurements", "r²SCAN": 289.33, "HSE06": 289.37, "PBEsol": 289.41}], "agreement": {"margin": 0.1, "all methods": {"on_each_member's_sign": {"agree": 3, "disagree": 0}, "on_each_pair's_order": {"agree": 2, "disagree": 0, "too_close_to_tell": 1}}, "HSE06 against r²SCAN": {"on_each_member's_sign": {"agree": 3, "disagree": 0}, "on_each_pair's_order": {"agree": 2, "disagree": 0, "too_close_to_tell": 1}, "mean_difference": 0.0233, "mean_absolute_difference_as_percent_of_the_mean_size": 0.0, "mean_absolute_difference_in_changes_between_members_as_percent_of_their_mean_size": 4.0}, "PBEsol against r²SCAN": {"on_each_member's_sign": {"agree": 3, "disagree": 0}, "on_each_pair's_order": {"agree": 2, "disagree": 0, "too_close_to_tell": 1}, "mean_difference": 0.0633, "mean_absolute_difference_as_percent_of_the_mean_size": 0.0, "mean_absolute_difference_in_changes_between_members_as_percent_of_their_mean_size": 4.0}}}, {"quantity": "shift from the substrate's own line, of a surface atom that the species has changed, in eV", "methods_and_checks": ["Plane-wave PAW DFT in VASP 6.6.1, as the difference of total energies with and without a core hole, corrected on a surface for the hole's periodic images. Each functional takes the same structure, which r²SCAN+rVV10 in our DFT code relaxed, mostly from a learned potential's proposal. Each element's binding energies are tied to one measured line, so the functionals' agreement on their size shows little, and it's their changes between members that test them. The runs have a frozen core, and on our test molecules r²SCAN's 2p shifts of Al, Si, P and S were on average 6 to 7% larger than all-electron PySCF's, by up to 0.6 eV, and some metals' were off by as large a share or more. A small shift whose initial- and final-state parts nearly cancel can be off by a larger one. A member with unlike atoms of an element gives the sort that its note names. Unless the quantity names an element, that atom can be of another element from one member to the next, as the one that binds comes first. Outside metals each face has its own zero, its vacuum level, so a change of binding energy between faces includes that of their potentials, and spectra wouldn't show it as it stands. Members can differ in their site and coverage, and their own records have the known errors."], "members": [{"member": "AlMe2(OiPr)", "note": "1s of surface O bonded to H and Si, and to Al of the species; its sort is unchecked against measurements", "r²SCAN": 1.96, "HSE06": 1.96, "PBEsol": 1.87}, {"member": "GaMe2(OiPr)", "note": "1s of surface O bonded to H and Si, and to Ga of the species; its sort is unchecked against measurements", "r²SCAN": 1.47, "HSE06": 1.48, "PBEsol": 1.41}, {"member": "InMe2(OiPr)", "note": "1s of surface O bonded to H and Si, and to In of the species; its sort is unchecked against measurements", "r²SCAN": 1.27, "HSE06": 1.29, "PBEsol": 1.21}], "agreement": {"margin": 0.1, "all methods": {"on_each_member's_sign": {"agree": 3, "disagree": 0}, "on_each_pair's_order": {"agree": 3, "disagree": 0}}, "HSE06 against r²SCAN": {"on_each_member's_sign": {"agree": 3, "disagree": 0}, "on_each_pair's_order": {"agree": 3, "disagree": 0}, "mean_difference": 0.01, "mean_absolute_difference_as_percent_of_the_mean_size": 0.6, "mean_absolute_difference_in_changes_between_members_as_percent_of_their_mean_size": 2.9}, "PBEsol against r²SCAN": {"on_each_member's_sign": {"agree": 3, "disagree": 0}, "on_each_pair's_order": {"agree": 3, "disagree": 0}, "mean_difference": -0.07, "mean_absolute_difference_as_percent_of_the_mean_size": 4.5, "mean_absolute_difference_in_changes_between_members_as_percent_of_their_mean_size": 4.3}}}]}